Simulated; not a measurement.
{"formula": "Ni8Au", "space_group": "I4/mmm", "property": "magnetic moments under pressure", "method": {"name": "r²SCAN, from cells of slightly less and more volume with the shape and atoms relaxed, at 0 K", "program": "dft", "known_error": "In our tests of r²SCAN on three strongly magnetic metals, the net moment's fall with pressure was within 12% of the measured one in two of them, but three times too small in YFe₂, and in 29 crystals whose d ln m/d ln V was 1 or more, another meta-GGA found no magnetic order in half, and typically differed by a factor of two in the rest."}, "notes": ["The values leave out spin–orbit coupling.", "The remaining notes are on the crystal's structure and ground state.", "r²SCAN can give a metal moments that are too large, or that the real one lacks, and can choose the wrong order."], "values": {"log_moment_slope_with_log_volume": 0.63, "hydrostatic_bulk_modulus_GPa": 207}, "structure": {"cell": {"a": 7.58, "c": 3.547}, "sites": [["Ni", "8h", 0.325, 0.325, 0], ["Ni", "8i", 0.3408, 0, 0], ["Au", "2a", 0, 0, 0]], "relaxed_in": "r²SCAN", "starting_structure": "a guess, made by putting other elements into a known structure and scaling its cell"}, "ground_state": {"method": "r²SCAN", "program": "dft", "energy_above_hull_meV_per_atom": 59, "magnetic_order": "ferromagnetic"}, "notes_on_the_results": {"notes": ["With 2% less and more volume (steps of 0.02 in ln V), and the shape and atoms relaxed, in the same magnetic order, the pressure changes by +4.36 and −3.91 GPa, which is a bulk modulus of 207 GPa. Each 1% of volume changes a by 0.34% and c by 0.32%.", "The integral of the spin density's size, which is 0.79 μB per atom, changes by −1.18% when squeezed and by +1.32% when stretched, so d ln m/d ln V is 0.63. The net moment changes by −0.045 and +0.056 μB per formula unit."]}, "run_times": {"this_property": ["r²SCAN relaxation in a fixed cell, 7 runs (9 atoms, 1,029 k-points, spin-polarised): from 13 s (2 steps) to 71 s (3 steps) on 16 vCPUs, summing to 3.5 min."]}}